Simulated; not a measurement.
{"material": "Cmcm Pd₃Te₂(010) on P6₃/mmc Co(10-10)", "family": "joints between two conductors", "design": {"substrate": "Co", "film": "Pd3Te2", "fit": 1}, "method": "One abrupt interface between two stoichiometric slabs in vacuum, at 0 K, with the film strained to the substrate. Indices are on the axes of each space group's standard setting. Each crystal was relaxed beforehand in r²SCAN+rVV10 in VASP. The learned potential PET-MAD ranked its faces and endings, and with D3 chose the arrangement, and but for magnetic metals and some other magnets set the film's thinning and inner displacements and each slab's far face, which DFT holds as they are. r²SCAN+rVV10 in our DFT code (PAW, 480 eV, dipole correction) relaxed up to 6 Å on each side of the interface, and the same atoms of each slab alone, for up to three pairs of endings. The values are those of the pair with the highest work of separation less the cost of its two cuts, which is the potential's less what the bare slabs gain in DFT.", "check_against_measurements": {"summary": "The works were compared with published values for 30 pairs. The 6 pairs of solid elements, whose values rest on estimated surface energies, were 0.27 J/m² off (root mean square), but the 24 of a metal on a carbide, nitride or boride, mostly measured as liquid drops and then raised by 28% (the median by which the solid metals' calculated surface energies exceed their liquids' measured surface tensions), were 1.3 J/m² too high on average, and their differences hardly beat predicting none (1.15 against 1.26 J/m²). The work functions of 41 faces, nearly all of elements, were 0.31 eV off, and 0.11 eV too low on average. Works between other compounds, and the distance, are unchecked. About a fifth of the library was added after this comparison: most of its magnets, ordered alloys and semimetals, every crystal of over 24 atoms, and those with Pr, Nd or a noble gas.", "properties": {"work of separation": {"bar": "missed, with an error in a change of 1.18 J/m², against a bar of 0.45 and 1.44 for predicting no change", "least_change_taken_as_resolved": "1.45 J/m²"}, "contact potential": {"bar": "missed, with an error in a change of 0.41 eV, against a bar of 0.30 and 0.82 for predicting no change", "least_change_taken_as_resolved": "0.45 eV"}}}, "warnings": ["Nothing tests how far the two crystals would react in time, or whether this interface could be grown. Other faces, endings or oxygen contents can give very different values."], "substrate": {"formula": "Co", "space_group": "P6_3/mmc", "lattice_lengths_A": [2.466, 2.466, 4.003], "face": "(10-10)", "cells_in_the_ending": 1, "outer_planes_before_relaxing": "Co, Co at 0.7 Å, Co at 2.1 Å, Co at 2.8 Å", "bare_work_function_eV": 4.83}, "film": {"formula": "Pd3Te2", "space_group": "Cmcm", "lattice_lengths_A": [3.875, 12.691, 7.969], "face": "(010)", "cells_in_the_ending": 1, "outer_planes_before_relaxing": "Pd₂, Te₂ at 1.1 Å, Pd₂ at 2.2 Å", "on_the_relaxed_bare_face": "each element's outermost atom lies at a depth of 0.0 Å for Pd and 0.6 Å for Te", "note": "The lattice lengths are the unstrained crystal's, and the bare levels the strained film's.", "bare_work_function_eV": 4.63}, "fit": "2 cells of Pd₃Te₂(010) on 6 of Co(10-10), with [100] along [1-210], in 59.2 Å² and 112 atoms; the film is strained by +0.4% and −4.5% in the plane and +2.8% along its normal", "values": {"work_of_separation_J_per_m2": 2.78, "shortest_distance_across_A": 2.52, "contact_potential_eV": -0.2}, "standard_errors": {}, "definitions": {"work_of_separation_J_per_m2": "The energy to part the interface into two relaxed slabs, with the film still strained.", "shortest_distance_across_A": "The shortest distance between an atom of the substrate and one of the film.", "contact_potential_eV": "The film's work function less the substrate's, on the bare faces that join."}, "search": ["the learned potential PET-MAD, with D3's dispersion, relaxed 30 placings of 3 pairs of endings, and has a work of separation of 3.15 J/m² for this one", "Co ends, before relaxing and in one cell of its face, in Co, Co at 0.7 Å, Co at 2.1 Å, Co at 2.8 Å", "Pd₃Te₂ ends, before relaxing and in one cell of its face, in Pd₂, Te₂ at 1.1 Å, Pd₂ at 2.2 Å", "the potential has no spin, and was given Ni in place of Co", "in the search, ferromagnetic Co kept its bulk's structure throughout"], "other_endings": ["in the same DFT with Pd₃Te₂ ending in Pd, Te₂ at 0.4 Å, Pd at 0.8 Å, Pd₂ at 2.5 Å, which ranks 0.17 J/m² behind: contact potential −0.02 eV and work of separation 2.57 J/m², with a bare work function of 4.81 eV for Pd₃Te₂ and Te–Co nearest across (its joined cell's furthest atom, of Pd, moved 1.06 Å)", "in the same DFT with Pd₃Te₂ ending in Te, Pd₂ at 1.2 Å, Pd at 2.9 Å (the cut goes through a plane of Te₂, and leaves it partly filled, with Te), which ranks 0.92 J/m² behind: contact potential +0.21 eV and work of separation 1.83 J/m², with a bare work function of 5.04 eV for Pd₃Te₂ and Te–Co nearest across (its joined cell's furthest atom, of Te, moved 0.69 Å)"], "bonding": "shortest distance across 2.52 Å (Pd–Co, the film's atom first); contacts within 1.17 times their covalent radii and 0.7 Å of both atoms' shortest: Pd–Co 23.6 per nm² at 2.52–2.84 Å, Te–Co 8.4 per nm² at 2.56–2.97 Å", "structure": {"cell_A": [[7.399, 0.0, 0.0], [0.0, 8.005, 0.0], [0.0, 0.0, 38.4]], "symbols": "Co Co Co Co Co Co Co Co Co Co Co Co Co Co Co Co Co Co Co Co Co Co Co Co Co Co Co Co Co Co Co Co Co Co Co Co Co Co Co Co Co Co Co Co Co Co Co Co Co Co Co Co Co Co Co Co Co Co Co Co Co Co Co Co Co Co Co Co Co Co Co Co Pd Te Te Pd Pd Pd Te Te Pd Pd Pd Te Te Pd Pd Pd Te Te Pd Pd Pd Te Te Pd Pd Pd Te Te Pd Pd Pd Te Te Pd Pd Pd Te Te Pd Pd", "substrate_atoms": 72, "positions_from_the_learned_potential_A": [[1.23, 3.0, 7.2], [0.0, 1.0, 7.91], [2.47, 3.0, 9.33], [1.23, 1.0, 10.05], [1.23, 3.0, 11.47], [0.0, 1.0, 12.18], [2.47, 3.0, 13.61], [1.23, 1.0, 14.32], [1.23, 3.0, 15.74], [0.0, 1.0, 16.45], [2.47, 3.0, 17.88], [1.23, 1.0, 18.59], [1.23, 7.0, 7.2], [0.0, 5.0, 7.91], [2.47, 7.0, 9.33], [1.23, 5.0, 10.05], [1.23, 7.0, 11.47], [0.0, 5.0, 12.18], [2.47, 7.0, 13.61], [1.23, 5.0, 14.32], [1.23, 7.0, 15.74], [0.0, 5.0, 16.45], [2.47, 7.0, 17.88], [1.23, 5.0, 18.59], [3.7, 3.0, 7.2], [2.47, 1.0, 7.91], [4.93, 3.0, 9.33], [3.7, 1.0, 10.05], [3.7, 3.0, 11.47], [2.47, 1.0, 12.18], [4.93, 3.0, 13.61], [3.7, 1.0, 14.32], [3.7, 3.0, 15.74], [2.47, 1.0, 16.45], [4.93, 3.0, 17.88], [3.7, 1.0, 18.59], [3.7, 7.0, 7.2], [2.47, 5.0, 7.91], [4.93, 7.0, 9.33], [3.7, 5.0, 10.05], [3.7, 7.0, 11.47], [2.47, 5.0, 12.18], [4.93, 7.0, 13.61], [3.7, 5.0, 14.32], [3.7, 7.0, 15.74], [2.47, 5.0, 16.45], [4.93, 7.0, 17.88], [3.7, 5.0, 18.59], [6.17, 3.0, 7.2], [4.93, 1.0, 7.91], [7.4, 3.0, 9.33], [6.17, 1.0, 10.05], [6.17, 3.0, 11.47], [4.93, 1.0, 12.18], [7.4, 3.0, 13.61], [6.17, 1.0, 14.32], [6.17, 3.0, 15.74], [4.93, 1.0, 16.45], [7.4, 3.0, 17.88], [6.17, 1.0, 18.59], [6.17, 7.0, 7.2], [4.93, 5.0, 7.91], [7.4, 7.0, 9.33], [6.17, 5.0, 10.05], [6.17, 7.0, 11.47], [4.93, 5.0, 12.18], [7.4, 7.0, 13.61], [6.17, 5.0, 14.32], [6.17, 7.0, 15.74], [4.93, 5.0, 16.45], [7.4, 7.0, 17.88], [6.17, 5.0, 18.59], [2.47, 5.0, 31.2], [0.62, 3.01, 31.09], [0.62, 6.99, 31.08], [2.47, 1.0, 30.45], [2.46, 6.51, 28.91], [2.46, 3.49, 28.92], [2.46, 1.0, 27.84], [4.31, 5.0, 27.63], [0.62, 7.53, 26.58], [0.61, 2.47, 26.58], [0.87, 5.0, 24.97], [2.46, 2.83, 24.44], [2.47, 7.17, 24.44], [4.57, 1.0, 23.94], [4.19, 6.51, 22.43], [4.19, 3.51, 22.43], [4.48, 1.0, 21.16], [2.47, 5.0, 20.81], [2.45, 7.53, 20.34], [2.45, 2.47, 20.34], [6.17, 5.0, 31.2], [4.32, 3.01, 31.09], [4.32, 6.99, 31.08], [6.17, 1.0, 30.45], [6.16, 6.51, 28.91], [6.16, 3.49, 28.92], [6.16, 1.0, 27.84], [0.61, 5.0, 27.63], [4.32, 7.53, 26.58], [4.31, 2.47, 26.58], [4.06, 5.0, 24.97], [6.16, 3.14, 24.53], [6.16, 6.87, 24.52], [0.35, 1.0, 23.96], [0.73, 6.48, 22.44], [0.73, 3.51, 22.44], [0.46, 0.99, 21.22], [6.16, 5.0, 21.36], [6.19, 7.18, 20.15], [6.21, 2.83, 20.15]], "relaxed_positions_A": [[1.23, 3.0, 7.2], [0.0, 1.0, 7.91], [2.47, 3.0, 9.33], [1.23, 1.0, 10.05], [1.23, 3.0, 11.47], [0.0, 1.0, 12.18], [2.47, 3.01, 13.59], [1.24, 1.0, 14.29], [1.23, 3.01, 15.7], [0.04, 1.0, 16.37], [2.49, 3.0, 17.78], [1.18, 1.0, 18.56], [1.23, 7.0, 7.2], [0.0, 5.0, 7.91], [2.47, 7.0, 9.33], [1.23, 5.0, 10.05], [1.23, 7.0, 11.47], [0.0, 5.0, 12.18], [2.47, 7.0, 13.59], [1.23, 5.0, 14.32], [1.23, 6.99, 15.7], [-0.01, 5.0, 16.47], [2.48, 7.01, 17.77], [1.25, 5.0, 18.68], [3.7, 3.0, 7.2], [2.47, 1.0, 7.91], [4.93, 3.0, 9.33], [3.7, 1.0, 10.05], [3.7, 3.0, 11.47], [2.47, 1.0, 12.18], [4.94, 3.0, 13.6], [3.68, 1.0, 14.29], [3.71, 3.02, 15.71], [2.46, 1.0, 16.47], [4.92, 3.05, 17.88], [3.74, 1.0, 18.59], [3.7, 7.0, 7.2], [2.47, 5.0, 7.91], [4.93, 7.0, 9.33], [3.7, 5.0, 10.05], [3.7, 7.0, 11.47], [2.47, 5.0, 12.18], [4.94, 7.0, 13.6], [3.7, 5.0, 14.33], [3.7, 6.99, 15.71], [2.46, 5.0, 16.5], [4.92, 6.96, 17.88], [3.66, 5.0, 18.68], [6.17, 3.0, 7.2], [4.93, 1.0, 7.91], [7.4, 3.0, 9.33], [6.17, 1.0, 10.05], [6.17, 3.0, 11.47], [4.93, 1.0, 12.18], [7.39, 3.0, 13.6], [6.16, 1.0, 14.29], [6.16, 2.99, 15.77], [4.88, 1.0, 16.38], [7.45, 3.05, 17.86], [6.16, 1.0, 18.26], [6.17, 7.0, 7.2], [4.93, 5.0, 7.91], [7.4, 7.0, 9.33], [6.17, 5.0, 10.05], [6.17, 7.0, 11.47], [4.93, 5.0, 12.18], [7.39, 7.0, 13.6], [6.16, 5.0, 14.34], [6.16, 7.01, 15.77], [4.93, 5.0, 16.48], [7.44, 6.96, 17.86], [6.16, 5.0, 18.66], [2.47, 5.0, 31.29], [0.62, 3.01, 31.18], [0.62, 7.0, 31.17], [2.47, 1.0, 30.54], [2.46, 6.52, 29.0], [2.46, 3.49, 29.01], [2.46, 1.0, 27.93], [4.31, 5.0, 27.72], [0.61, 7.54, 26.67], [0.61, 2.47, 26.67], [0.6, 5.0, 25.04], [2.47, 2.99, 24.58], [2.47, 7.01, 24.58], [4.32, 1.0, 24.1], [4.29, 6.51, 22.5], [4.29, 3.5, 22.5], [4.37, 1.0, 21.3], [2.48, 5.0, 21.14], [2.4, 7.44, 20.28], [2.39, 2.56, 20.28], [6.17, 5.0, 31.29], [4.32, 3.01, 31.18], [4.32, 7.0, 31.17], [6.17, 1.0, 30.54], [6.16, 6.52, 29.0], [6.16, 3.49, 29.01], [6.16, 1.0, 27.93], [0.61, 5.0, 27.72], [4.31, 7.54, 26.67], [4.31, 2.47, 26.67], [4.32, 5.0, 25.04], [6.15, 3.0, 24.57], [6.15, 7.0, 24.57], [0.6, 1.0, 24.17], [0.63, 6.47, 22.52], [0.63, 3.53, 22.52], [0.59, 1.0, 21.47], [6.14, 5.0, 21.23], [6.26, 7.39, 20.19], [6.27, 2.62, 20.19]], "largest_force_eV_per_A": 0.075}, "run_times": ["structure search with the learned potential PET-MAD and D3 (112 atoms): 166 s on 16 vCPUs (AMD EPYC).", "r²SCAN+rVV10 relaxation of a slab in our DFT code, 7 runs (40 to 112 atoms): 29 to 2,166 s each on 16 vCPUs (AMD EPYC, Intel Xeon).", "r²SCAN+rVV10 single point of a slab in our DFT code, 2 runs (112 atoms): 465 to 815 s each on 60 vCPUs (AMD EPYC, Intel Xeon).", "r²SCAN+rVV10 single point of a slab in our DFT code, 5 runs (40 to 112 atoms): 44 to 862 s each on 16 vCPUs (AMD EPYC, Intel Xeon).", "r²SCAN+rVV10 single point of a slab in our DFT code, with no result as it stopped with an error, 4 runs: 535 to 730 s each on 16 vCPUs (AMD EPYC, Intel Xeon)."]}